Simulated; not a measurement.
{"formula": "Ni2UO2(PO4)2", "space_group": "C2/m", "property": "refractive index and optical absorption", "method": {"name": "r²SCAN+U by independent particles, moved to HSE06's gap, without excitons, local fields, phonons or spin–orbit coupling", "program": "dft", "known_error": "We have no test on magnets, and in our tests on 54 other crystals with direct gaps over 1.2 eV, it missed the refractive index measured below the gap by 3% on average."}, "notes": ["Spin–orbit coupling, which is left out, narrows the band gap by an estimated 0.17 eV, and may move the onsets by as much.", "The onsets share the error of HSE06's gap. In our tests on 44 magnetic insulators of 3d metals, HSE06 missed the measured gap, mostly an edge of absorption, by 0.7 eV on average, and was usually too wide.", "The remaining notes are on the crystal's structure and ground state.", "In our tests on oxides of divalent Mn or Ni, the gap in r²SCAN with a U was mostly too narrow, by up to 1.8 eV.", "With spin–orbit coupling a gap in r²SCAN+U is usually too narrow, so it needn't be nearer the real one than the gap without.", "r²SCAN+U can choose the wrong magnetic order, or give one to a crystal that really has none."], "values": {"refractive_index_at_long_wavelengths": 1.86, "electronic_permittivity": 3.45, "refractive_index_at_589_nm": 1.9, "refractive_index_at_589_nm_by_polarisation": {"nearly perpendicular to the ab plane": 1.83, "along b": 1.92, "at 6° from a": 1.95}, "birefringence_at_long_wavelengths": 0.121, "birefringence_at_589_nm": 0.125, "abbe_number": 25, "onset_of_direct_absorption_at_1_per_μm_eV": 3.63, "onset_above_band_gap_eV": 0.28, "onset_of_direct_absorption_at_10_per_μm_eV": 4.29, "direct_absorption_at_589_nm_per_μm": 0, "efficiency_of_an_ideal_solar_cell_0.5_μm_thick_by_direct_absorption_percent": 0.7}, "structure": {"cell": {"a": 13.77, "b": 5.634, "c": 5.116, "beta": 109.54}, "sites": [["Ni", "4e", 0.25, 0.25, 0], ["U", "2a", 0, 0, 0], ["P", "4i", 0.3672, 0, 0.6072], ["O", "4i", 0.1259, 0, 0.9283], ["O", "4i", 0.2867, 0, 0.7555], ["O", "4i", 0.3167, 0, 0.2912], ["O", "8j", 0.0646, 0.2782, 0.3078]], "relaxed_in": "r²SCAN+U (U = 2.4 eV on Ni and 1 eV on uranium)", "starting_structure": "a guess, made by putting other elements into another crystal's structure, and relaxing or resizing it with learned potentials"}, "ground_state": {"method": "r²SCAN+U", "program": "dft", "energy_above_hull_meV_per_atom": 0, "magnetic_order": "antiferromagnetic"}, "notes_on_the_results": {"notes": ["Every transition is moved up by 1.32 eV, which makes the least direct gap 3.35 eV, as in HSE06. That is also its band gap, to within 0.02 eV.", "The transition across r²SCAN+U's least direct gap is forbidden or nearly so: its Kane energy 2|p|²/m is under 0.01 eV. No transition at that point up to 3.0 eV higher has a mean Kane energy of 1 eV.", "Some polarisation reaches 1 per μm at 3.59 eV, and at 4.11 eV all of them do, a spread of 0.52 eV. The first polarisation lies nearly perpendicular to the bc plane and the last at 19° from a, 45° apart. In between, the strongest absorption falls back to 1.9 per μm, at 3.75 eV.", "Up to 10 eV, the mean ε₂, smoothed by 0.1 eV, has peaks of 2.0 at 4.8 eV, 1.9 at 6.9 eV, 2.0 at 7.7 eV and 2.2 at 9.0 eV.", "In a magnet one shift for all transitions is crude, and those within an ion's own shell, which colour many such crystals, are missing. If p, d or f levels of uranium form a band edge, spin–orbit coupling mixes them, which can brighten a weak or forbidden transition, though not one that parity forbids, and can shrink the spread between polarisations. r²SCAN+U misplaces the f levels of uranium, so the transitions from or to them are unreliable."]}, "run_times": {"this_property": ["HSE06 single point with band energies (30 atoms, 24 k-points, bands at 3 k-points, spin-polarised): 10 min on 16 vCPUs (Intel Xeon).", "r²SCAN+U single point with independent-particle optics, 2 runs (30 atoms, 120 k-points, spin-polarised): 1.8 min (1 k-point for the optics, 86 empty bands) and 39 min (128 empty bands, k·p interpolation between the k-points) on 16 vCPUs (Intel Xeon).", "Together these used 14 vCPU-hours."]}}